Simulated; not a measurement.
{"material": "amorphous Ge₀.₈B₀.₂O₁.₉ on 4H-SiC", "family": "amorphous insulators on GaN and silicon carbide", "design": {"channel": "4H-SiC", "host": "Ge", "guest": "B", "share": 0.2, "nitrogen": 0}, "what": "one periodic stack of amorphous Ge₀.₈B₀.₂O₁.₉ and 4H-SiC(0001), with two interfaces", "formula": "B8C120Ge32H24O88Si120", "method": "Quenched from the melt with the learned potential PET-MAD, and partly relaxed in r²SCAN with the channel's inner planes held. The barriers use this stack's line-up, HSE06 edges for the channel, and dielectric-dependent PBE0 edges for the vibrating glass. The channel is two mirrored halves, whose backs are capped with hydrogen and face each other across a gap.", "check_against_measurements": {"summary": "Barriers for holes were compared with 18 photoemission values from three groups, mostly of simple oxides on GaN. A change of insulator within one group's values was 0.63 eV off, against 1.03 eV for predicting no change, but among the metal oxides alone it was hardly better than predicting no change. Barriers for electrons failed the same check (1.6 eV off, no better than no change), and oxynitrides, the interface's own dipole and the other properties are unchecked.", "properties": {"barrier for holes": {"bar": "missed, with an error in a change of 0.63 eV, where 0.5 was allowed and predicting no change gives 1.03", "least_change_taken_as_resolved": "0.65 eV"}}, "failed": {"barrier for electrons": "an error in a change of 1.63 eV, against a bar of 0.50 and 1.60 for predicting no change"}}, "known_limit": "Against 12 measured cases on GaN and SiC, ten of this method's conduction edges were within about 0.8 eV, as often high as low. MgO's was about 3 eV too low, and that of an oxide of Al and Ti 1.5 eV too high. So a change in the barrier for electrons between insulators was no better than predicting none.", "caveats": ["By our own rule, a cell is partly crystallised if its cations' strongest Bragg peak is over half a perfect crystal's. Glassy ones have 0.15 to 0.4 of it, and some lie between.", "The hybrid's gaps of these glasses can miss those of real films by about 2 eV either way. Silica's is 9.9 eV against a measured 8.9 (Afanas'ev and Stesmans, 2000), and MgO's barriers on GaN are 2.3 eV for holes and 0.1 for electrons, against a measured 1.2 and 2.8 (Supardan and colleagues, 2019)."], "quench_ps": 13.8, "partly_crystallised": false, "strongest_bragg_peak_of_the_cations": 0.201, "barriers_ev": {"electrons": 1.15, "holes": 3.044}, "r2scan_gap_at_one_k_point_ev": 2.176, "largest_force_left_ev_angstrom": 0.055, "structure_from_learned_potential": {"lattice_angstrom": [[9.228, 5.328, 0.0], [-9.228, 5.328, 0.0], [0.0, 0.0, 48.483]], "sites_fractional": [["Si", 0.0027, 0.5113, 0.5664], ["Si", 0.165, 0.8323, 0.5655], ["Si", 0.0051, 0.0082, 0.5663], ["Si", 0.1684, 0.3386, 0.5643], ["Si", 0.3337, 0.6699, 0.5634], ["Si", 0.3341, 0.1712, 0.5645], ["Si", 0.505, 0.5074, 0.5643], ["Si", 0.6651, 0.8383, 0.563], ["Si", 0.4995, 0.003, 0.5642], ["Si", 0.6676, 0.3393, 0.5675], ["Si", 0.8279, 0.6714, 0.565], ["Si", 0.8341, 0.1713, 0.5672], ["C", 0.1673, 0.6696, 0.5514], ["C", 0.3313, 0.0017, 0.5528], ["C", 0.1677, 0.1711, 0.5513], ["C", 0.3358, 0.5037, 0.552], ["C", 0.4992, 0.8374, 0.5504], ["C", 0.5024, 0.3376, 0.5527], ["C", 0.6667, 0.6726, 0.5505], ["C", 0.8364, 0.0059, 0.5532], ["C", 0.6679, 0.1721, 0.5535], ["C", 0.833, 0.5049, 0.5534], ["C", 0.9994, 0.8371, 0.5535], ["C", 0.9995, 0.34, 0.5538], ["Si", 0.1664, 0.6669, 0.513], ["Si", 0.3326, 0.9998, 0.5135], ["Si", 0.1666, 0.167, 0.513], ["Si", 0.3339, 0.5004, 0.5131], ["Si", 0.4997, 0.8339, 0.5124], ["Si", 0.5008, 0.334, 0.5136], ["Si", 0.6667, 0.6675, 0.5125], ["Si", 0.8344, 0.0015, 0.5137], ["Si", 0.6673, 0.1681, 0.5139], ["Si", 0.833, 0.5005, 0.5139], ["Si", 0.9997, 0.8341, 0.5139], ["Si", 0.9994, 0.3346, 0.514], ["C", 0.1667, 0.5, 0.5004], ["C", 0.3333, 0.8333, 0.5004], ["C", 0.1667, 1.0, 0.5004], ["C", 0.3333, 0.3333, 0.5004], ["C", 0.5, 0.6667, 0.5004], ["C", 0.5, 0.1667, 0.5004], ["C", 0.6667, 0.5, 0.5004], ["C", 0.8333, 0.8333, 0.5004], ["C", 0.6667, 1.0, 0.5004], ["C", 0.8333, 0.3333, 0.5004], ["C", 0.0, 0.6667, 0.5004], ["C", 0.0, 0.1667, 0.5004], ["Si", 0.1667, 0.5, 0.4614], ["Si", 0.3333, 0.8333, 0.4614], ["Si", 0.1667, 1.0, 0.4614], ["Si", 0.3333, 0.3333, 0.4614], ["Si", 0.5, 0.6667, 0.4614], ["Si", 0.5, 0.1667, 0.4614], ["Si", 0.6667, 0.5, 0.4614], ["Si", 0.8333, 0.8333, 0.4614], ["Si", 0.6667, 1.0, 0.4614], ["Si", 0.8333, 0.3333, 0.4614], ["Si", 0.0, 0.6667, 0.4614], ["Si", 0.0, 0.1667, 0.4614], ["C", 0.1667, 0.6667, 0.4484], ["C", 0.3333, 0.0, 0.4484], ["C", 0.1667, 0.1667, 0.4484], ["C", 0.3333, 0.5, 0.4484], ["C", 0.5, 0.8333, 0.4484], ["C", 0.5, 0.3333, 0.4484], ["C", 0.6667, 0.6667, 0.4484], ["C", 0.8333, 0.0, 0.4484], ["C", 0.6667, 0.1667, 0.4484], ["C", 0.8333, 0.5, 0.4484], ["C", 0.0, 0.8333, 0.4484], ["C", 0.0, 0.3333, 0.4484], ["Si", 0.1667, 0.6667, 0.4094], ["Si", 0.3333, 0.0, 0.4094], ["Si", 0.1667, 0.1667, 0.4094], ["Si", 0.3333, 0.5, 0.4094], ["Si", 0.5, 0.8333, 0.4094], ["Si", 0.5, 0.3333, 0.4094], ["Si", 0.6667, 0.6667, 0.4094], ["Si", 0.8333, 0.0, 0.4094], ["Si", 0.6667, 0.1667, 0.4094], ["Si", 0.8333, 0.5, 0.4094], ["Si", 0.0, 0.8333, 0.4094], ["Si", 0.0, 0.3333, 0.4094], ["C", 1.0, 0.5, 0.3966], ["C", 0.1667, 0.8333, 0.3966], ["C", 0.0, 0.0, 0.3966], ["C", 0.1667, 0.3333, 0.3966], ["C", 0.3333, 0.6667, 0.3966], ["C", 0.3333, 0.1667, 0.3966], ["C", 0.5, 0.5, 0.3966], ["C", 0.6667, 0.8333, 0.3966], ["C", 0.5, 1.0, 0.3966], ["C", 0.6667, 0.3333, 0.3966], ["C", 0.8333, 0.6667, 0.3966], ["C", 0.8333, 0.1667, 0.3966], ["Si", 1.0, 0.5, 0.3575], ["Si", 0.1667, 0.8333, 0.3575], ["Si", 0.0, 0.0, 0.3575], ["Si", 0.1667, 0.3333, 0.3575], ["Si", 0.3333, 0.6667, 0.3575], ["Si", 0.3333, 0.1667, 0.3575], ["Si", 0.5, 0.5, 0.3575], ["Si", 0.6667, 0.8333, 0.3575], ["Si", 0.5, 1.0, 0.3575], ["Si", 0.6667, 0.3333, 0.3575], ["Si", 0.8333, 0.6667, 0.3575], ["Si", 0.8333, 0.1667, 0.3575], ["C", 0.1667, 0.6667, 0.3445], ["C", 0.3333, 0.0, 0.3445], ["C", 0.1667, 0.1667, 0.3445], ["C", 0.3333, 0.5, 0.3445], ["C", 0.5, 0.8333, 0.3445], ["C", 0.5, 0.3333, 0.3445], ["C", 0.6667, 0.6667, 0.3445], ["C", 0.8333, 0.0, 0.3445], ["C", 0.6667, 0.1667, 0.3445], ["C", 0.8333, 0.5, 0.3445], ["C", 0.0, 0.8333, 0.3445], ["C", 0.0, 0.3333, 0.3445], ["H", 0.1667, 0.6667, 0.3224], ["H", 0.3333, 0.0, 0.3224], ["H", 0.1667, 0.1667, 0.3224], ["H", 0.3333, 0.5, 0.3224], ["H", 0.5, 0.8333, 0.3224], ["H", 0.5, 0.3333, 0.3224], ["H", 0.6667, 0.6667, 0.3224], ["H", 0.8333, 0.0, 0.3224], ["H", 0.6667, 0.1667, 0.3224], ["H", 0.8333, 0.5, 0.3224], ["H", 0.0, 0.8333, 0.3224], ["H", 0.0, 0.3333, 0.3224], ["Si", 0.001, 0.5039, 0.0071], ["Si", 0.1624, 0.8359, 0.9992], ["Si", 0.001, 0.9959, 0.9987], ["Si", 0.1626, 0.3331, 1.0], ["Si", 0.3377, 0.6702, 0.9997], ["Si", 0.3349, 0.1737, 0.9997], ["Si", 0.4957, 0.4956, 0.9998], ["Si", 0.6662, 0.8352, 0.0007], ["Si", 0.5001, 0.0019, 0.9998], ["Si", 0.6694, 0.341, 0.9977], ["Si", 0.8313, 0.6745, 0.0012], ["Si", 0.8379, 0.1707, 0.9988], ["C", 0.1697, 0.6705, 0.0123], ["C", 0.3322, 0.0028, 0.0116], ["C", 0.1652, 0.168, 0.0125], ["C", 0.3306, 0.4999, 0.0123], ["C", 0.4998, 0.836, 0.014], ["C", 0.5035, 0.3352, 0.0133], ["C", 0.6608, 0.6651, 0.0132], ["C", 0.8355, 0.0029, 0.0121], ["C", 0.6696, 0.1719, 0.0108], ["C", 0.834, 0.5047, 0.0126], ["C", 0.9997, 0.8335, 0.0145], ["C", 0.9993, 0.3358, 0.0139], ["Si", 0.168, 0.6681, 0.0524], ["Si", 0.3329, 0.0008, 0.0513], ["Si", 0.1664, 0.1666, 0.0515], ["Si", 0.3333, 0.4999, 0.0516], ["Si", 0.5002, 0.8338, 0.0522], ["Si", 0.5008, 0.3334, 0.0518], ["Si", 0.6652, 0.6664, 0.0519], ["Si", 0.8338, 0.0005, 0.0513], ["Si", 0.6669, 0.1674, 0.051], ["Si", 0.8326, 0.5005, 0.0525], ["Si", 0.0002, 0.8341, 0.0523], ["Si", 0.9998, 0.3329, 0.0529], ["C", 0.1667, 0.5, 0.0648], ["C", 0.3333, 0.8333, 0.0648], ["C", 0.1667, 1.0, 0.0648], ["C", 0.3333, 0.3333, 0.0648], ["C", 0.5, 0.6667, 0.0648], ["C", 0.5, 0.1667, 0.0648], ["C", 0.6667, 0.5, 0.0648], ["C", 0.8333, 0.8333, 0.0648], ["C", 0.6667, 1.0, 0.0648], ["C", 0.8333, 0.3333, 0.0648], ["C", 0.0, 0.6667, 0.0648], ["C", 0.0, 0.1667, 0.0648], ["Si", 0.1667, 0.5, 0.1039], ["Si", 0.3333, 0.8333, 0.1039], ["Si", 0.1667, 1.0, 0.1039], ["Si", 0.3333, 0.3333, 0.1039], ["Si", 0.5, 0.6667, 0.1039], ["Si", 0.5, 0.1667, 0.1039], ["Si", 0.6667, 0.5, 0.1039], ["Si", 0.8333, 0.8333, 0.1039], ["Si", 0.6667, 1.0, 0.1039], ["Si", 0.8333, 0.3333, 0.1039], ["Si", 0.0, 0.6667, 0.1039], ["Si", 0.0, 0.1667, 0.1039], ["C", 0.1667, 0.6667, 0.1169], ["C", 0.3333, 0.0, 0.1169], ["C", 0.1667, 0.1667, 0.1169], ["C", 0.3333, 0.5, 0.1169], ["C", 0.5, 0.8333, 0.1169], ["C", 0.5, 0.3333, 0.1169], ["C", 0.6667, 0.6667, 0.1169], ["C", 0.8333, 0.0, 0.1169], ["C", 0.6667, 0.1667, 0.1169], ["C", 0.8333, 0.5, 0.1169], ["C", 0.0, 0.8333, 0.1169], ["C", 0.0, 0.3333, 0.1169], ["Si", 0.1667, 0.6667, 0.1558], ["Si", 0.3333, 0.0, 0.1558], ["Si", 0.1667, 0.1667, 0.1558], ["Si", 0.3333, 0.5, 0.1558], ["Si", 0.5, 0.8333, 0.1558], ["Si", 0.5, 0.3333, 0.1558], ["Si", 0.6667, 0.6667, 0.1558], ["Si", 0.8333, 0.0, 0.1558], ["Si", 0.6667, 0.1667, 0.1558], ["Si", 0.8333, 0.5, 0.1558], ["Si", 0.0, 0.8333, 0.1558], ["Si", 0.0, 0.3333, 0.1558], ["C", 1.0, 0.5, 0.1687], ["C", 0.1667, 0.8333, 0.1687], ["C", 0.0, 0.0, 0.1687], ["C", 0.1667, 0.3333, 0.1687], ["C", 0.3333, 0.6667, 0.1687], ["C", 0.3333, 0.1667, 0.1687], ["C", 0.5, 0.5, 0.1687], ["C", 0.6667, 0.8333, 0.1687], ["C", 0.5, 1.0, 0.1687], ["C", 0.6667, 0.3333, 0.1687], ["C", 0.8333, 0.6667, 0.1687], ["C", 0.8333, 0.1667, 0.1687], ["Si", 1.0, 0.5, 0.2077], ["Si", 0.1667, 0.8333, 0.2077], ["Si", 0.0, 0.0, 0.2077], ["Si", 0.1667, 0.3333, 0.2077], ["Si", 0.3333, 0.6667, 0.2077], ["Si", 0.3333, 0.1667, 0.2077], ["Si", 0.5, 0.5, 0.2077], ["Si", 0.6667, 0.8333, 0.2077], ["Si", 0.5, 1.0, 0.2077], ["Si", 0.6667, 0.3333, 0.2077], ["Si", 0.8333, 0.6667, 0.2077], ["Si", 0.8333, 0.1667, 0.2077], ["C", 0.1667, 0.6667, 0.2207], ["C", 0.3333, 0.0, 0.2207], ["C", 0.1667, 0.1667, 0.2207], ["C", 0.3333, 0.5, 0.2207], ["C", 0.5, 0.8333, 0.2207], ["C", 0.5, 0.3333, 0.2207], ["C", 0.6667, 0.6667, 0.2207], ["C", 0.8333, 0.0, 0.2207], ["C", 0.6667, 0.1667, 0.2207], ["C", 0.8333, 0.5, 0.2207], ["C", 0.0, 0.8333, 0.2207], ["C", 0.0, 0.3333, 0.2207], ["H", 0.1667, 0.6667, 0.2428], ["H", 0.3333, 0.0, 0.2428], ["H", 0.1667, 0.1667, 0.2428], ["H", 0.3333, 0.5, 0.2428], ["H", 0.5, 0.8333, 0.2428], ["H", 0.5, 0.3333, 0.2428], ["H", 0.6667, 0.6667, 0.2428], ["H", 0.8333, 0.0, 0.2428], ["H", 0.6667, 0.1667, 0.2428], ["H", 0.8333, 0.5, 0.2428], ["H", 0.0, 0.8333, 0.2428], ["H", 0.0, 0.3333, 0.2428], ["Ge", 0.4662, 0.7555, 0.89], ["B", 0.9571, 0.3358, 0.7348], ["O", 0.0799, 0.6098, 0.8298], ["O", 0.3448, 0.7595, 0.6914], ["O", 0.3282, 0.3881, 0.8423], ["O", 0.2418, 0.9728, 0.6944], ["O", 0.3701, 0.6551, 0.8354], ["O", 0.5391, 0.076, 0.706], ["O", 0.3101, 0.8876, 0.8449], ["O", 0.6347, 0.4759, 0.7931], ["Ge", 0.7289, 0.5856, 0.821], ["Ge", 0.7667, 0.4695, 0.9332], ["O", 0.4987, 0.3918, 0.7453], ["Ge", 0.2478, 0.8607, 0.7685], ["O", 0.2006, 0.4752, 0.793], ["O", 0.6393, 0.9712, 0.7505], ["Ge", 0.5617, 0.7588, 0.8337], ["O", 0.3508, 0.6861, 0.966], ["O", 0.6718, 0.3505, 0.6011], ["O", 0.6667, 0.5348, 0.9154], ["O", 0.3007, 0.7725, 0.7913], ["B", 0.1698, 0.4459, 0.7651], ["O", 0.8634, 0.1725, 0.8792], ["O", 0.0638, 0.7504, 0.7606], ["O", 0.8004, 0.4823, 0.6561], ["O", 0.6515, 0.6651, 0.6364], ["O", 0.6207, 0.6355, 0.8396], ["Ge", 0.754, 0.8129, 0.6586], ["O", 0.3389, 0.8615, 0.7395], ["O", 0.6548, 0.8352, 0.9673], ["O", 0.4927, 0.8462, 0.6455], ["Ge", 0.1274, 0.0294, 0.7098], ["O", 0.2216, 0.2385, 0.6467], ["O", 0.3652, 0.5411, 0.6561], ["O", 0.4333, 0.5817, 0.8968], ["O", 0.0195, 0.325, 0.9256], ["O", 0.7979, 0.6718, 0.5985], ["B", 0.2948, 0.8731, 0.8731], ["O", 0.0283, 0.0322, 0.6002], ["O", 0.7868, 0.5781, 0.7392], ["O", 0.1508, 0.8069, 0.5991], ["Ge", 0.9299, 0.9239, 0.8095], ["O", 0.6064, 0.8625, 0.804], ["O", 0.9959, 0.4877, 0.8808], ["O", 0.5088, 0.3449, 0.6489], ["O", 0.9575, 0.264, 0.6559], ["Ge", 0.2045, 0.3503, 0.8154], ["O", 0.2534, 0.9556, 0.8879], ["O", 0.6671, 0.1816, 0.6451], ["Ge", 0.4926, 0.4564, 0.9011], ["O", 0.5341, 0.5303, 0.5977], ["O", 0.6471, 0.8356, 0.5967], ["O", 0.4973, 0.9888, 0.5979], ["Ge", 0.2774, 0.1213, 0.8052], ["O", 0.2401, 0.2497, 0.7909], ["O", 0.874, 0.2007, 0.9655], ["O", 0.6208, 0.6998, 0.7593], ["O", 0.9873, 0.8796, 0.9174], ["Ge", 0.3303, 0.3431, 0.732], ["Ge", 0.9585, 0.715, 0.7306], ["B", 0.399, 0.3142, 0.8489], ["O", 0.863, 0.7398, 0.8045], ["O", 0.0787, 0.0772, 0.8749], ["B", 0.0068, 0.2809, 0.952], ["O", 0.3077, 0.7654, 0.8864], ["O", 0.1763, 0.3357, 0.5978], ["O", 0.1352, 0.328, 0.9667], ["Ge", 0.9049, 0.3253, 0.8994], ["O", 0.8786, 0.9757, 0.7789], ["O", 0.2127, 0.1565, 0.7362], ["Ge", 0.9412, 0.6513, 0.6661], ["O", 0.7886, 0.497, 0.8429], ["O", 0.6828, 0.37, 0.9647], ["O", 0.4809, 0.353, 0.8723], ["O", 0.8218, 0.6884, 0.9684], ["O", 0.9727, 0.8827, 0.7239], ["O", 0.8389, 0.1759, 0.6007], ["O", 0.0335, 0.415, 0.7572], ["Ge", 0.9629, 0.1891, 0.6878], ["Ge", 0.8062, 0.145, 0.6361], ["O", 0.3447, 0.2032, 0.9666], ["O", 0.3961, 0.2052, 0.8329], ["Ge", 0.6898, 0.8754, 0.7721], ["B", 0.6631, 0.6278, 0.6104], ["Ge", 0.6908, 0.0934, 0.7233], ["O", 0.5466, 0.8678, 0.9184], ["O", 0.0589, 0.0984, 0.6855], ["Ge", 0.4913, 0.8319, 0.6108], ["O", 0.9822, 0.7588, 0.8656], ["O", 0.3778, 0.3267, 0.9252], ["Ge", 0.3777, 0.3832, 0.6615], ["O", 0.6221, 0.7602, 0.6849], ["O", 0.0331, 0.3241, 0.713], ["Ge", 0.4505, 0.7138, 0.6712], ["O", 0.9447, 0.6116, 0.935], ["O", 0.8001, 0.9799, 0.6436], ["O", 0.1096, 0.9872, 0.818], ["O", 0.8082, 0.2685, 0.7358], ["Ge", 0.6614, 0.3409, 0.6377], ["O", 0.3282, 0.1743, 0.5982], ["O", 0.3273, 0.0418, 0.7797], ["O", 0.7544, 0.3219, 0.9142], ["Ge", 0.6403, 0.546, 0.7599], ["Ge", 0.5071, 0.8401, 0.9523], ["Ge", 0.0737, 0.9171, 0.8859], ["Ge", 0.1853, 0.1903, 0.6129], ["Ge", 0.9595, 0.1194, 0.8576], ["O", 0.0376, 0.2557, 0.8323], ["Ge", 0.9846, 0.7972, 0.9484], ["O", 0.361, 0.3653, 0.6967], ["O", 0.9045, 0.7964, 0.6664], ["O", 0.2712, 0.4529, 0.747], ["Ge", 0.3658, 0.9206, 0.706], ["O", 0.7881, 0.0589, 0.6983], ["O", 0.0774, 0.6893, 0.6418], ["B", 0.0788, 0.6784, 0.6138], ["O", 0.5939, 0.855, 0.8646], ["O", 0.8505, 0.9609, 0.8381], ["O", 0.5015, 0.9902, 0.9662], ["O", 0.0006, 0.6507, 0.7], ["B", 0.3979, 0.3332, 0.9526], ["O", 0.3403, 0.6784, 0.5973], ["O", 0.0039, 0.9706, 0.9664], ["O", 0.1449, 0.8219, 0.9661], ["Ge", 0.2633, 0.729, 0.8256], ["O", 0.014, 0.5459, 0.6], ["O", 0.471, 0.466, 0.9664], ["Ge", 0.964, 0.59, 0.8568]]}, "structure_after_r2scan": {"lattice_angstrom": [[9.228, 5.328, 0.0], [-9.228, 5.328, 0.0], [0.0, 0.0, 48.483]], "sites_fractional": [["Si", 0.0022, 0.5077, 0.566], ["Si", 0.1647, 0.8293, 0.5652], ["Si", 0.0043, 0.0036, 0.566], ["Si", 0.1686, 0.3352, 0.5645], ["Si", 0.3323, 0.666, 0.5633], ["Si", 0.3347, 0.1678, 0.5641], ["Si", 0.5048, 0.5029, 0.5642], ["Si", 0.6637, 0.8334, 0.5635], ["Si", 0.4991, 0.9987, 0.5648], ["Si", 0.6673, 0.3341, 0.5672], ["Si", 0.8281, 0.6677, 0.5646], ["Si", 0.8347, 0.1666, 0.5675], ["C", 0.1669, 0.6666, 0.5511], ["C", 0.332, 0.9988, 0.5528], ["C", 0.1676, 0.168, 0.5513], ["C", 0.3354, 0.5004, 0.5521], ["C", 0.4986, 0.8341, 0.5507], ["C", 0.5026, 0.334, 0.5525], ["C", 0.6664, 0.6695, 0.5505], ["C", 0.8351, 0.0014, 0.5534], ["C", 0.668, 0.1677, 0.5539], ["C", 0.8323, 0.501, 0.5532], ["C", 0.9992, 0.8339, 0.5532], ["C", 0.9996, 0.3365, 0.554], ["Si", 0.1665, 0.6665, 0.5129], ["Si", 0.3328, 0.9993, 0.5135], ["Si", 0.1666, 0.1667, 0.513], ["Si", 0.3338, 0.4999, 0.5132], ["Si", 0.4996, 0.8334, 0.5126], ["Si", 0.5009, 0.3335, 0.5135], ["Si", 0.6666, 0.6672, 0.5126], ["Si", 0.834, 0.0005, 0.5138], ["Si", 0.6672, 0.1671, 0.5141], ["Si", 0.8328, 0.4997, 0.5138], ["Si", 0.9997, 0.8335, 0.5137], ["Si", 0.9994, 0.3339, 0.5141], ["C", 0.1667, 0.5, 0.5004], ["C", 0.3333, 0.8333, 0.5004], ["C", 0.1667, 1.0, 0.5004], ["C", 0.3333, 0.3333, 0.5004], ["C", 0.5, 0.6667, 0.5004], ["C", 0.5, 0.1667, 0.5004], ["C", 0.6667, 0.5, 0.5004], ["C", 0.8333, 0.8333, 0.5004], ["C", 0.6667, 1.0, 0.5004], ["C", 0.8333, 0.3333, 0.5004], ["C", 0.0, 0.6667, 0.5004], ["C", 0.0, 0.1667, 0.5004], ["Si", 0.1667, 0.5, 0.4614], ["Si", 0.3333, 0.8333, 0.4614], ["Si", 0.1667, 1.0, 0.4614], ["Si", 0.3333, 0.3333, 0.4614], ["Si", 0.5, 0.6667, 0.4614], ["Si", 0.5, 0.1667, 0.4614], ["Si", 0.6667, 0.5, 0.4614], ["Si", 0.8333, 0.8333, 0.4614], ["Si", 0.6667, 1.0, 0.4614], ["Si", 0.8333, 0.3333, 0.4614], ["Si", 0.0, 0.6667, 0.4614], ["Si", 0.0, 0.1667, 0.4614], ["C", 0.1667, 0.6667, 0.4484], ["C", 0.3333, 0.0, 0.4484], ["C", 0.1667, 0.1667, 0.4484], ["C", 0.3333, 0.5, 0.4484], ["C", 0.5, 0.8333, 0.4484], ["C", 0.5, 0.3333, 0.4484], ["C", 0.6667, 0.6667, 0.4484], ["C", 0.8333, 0.0, 0.4484], ["C", 0.6667, 0.1667, 0.4484], ["C", 0.8333, 0.5, 0.4484], ["C", 0.0, 0.8333, 0.4484], ["C", 0.0, 0.3333, 0.4484], ["Si", 0.1667, 0.6667, 0.4094], ["Si", 0.3333, 0.0, 0.4094], ["Si", 0.1667, 0.1667, 0.4094], ["Si", 0.3333, 0.5, 0.4094], ["Si", 0.5, 0.8333, 0.4094], ["Si", 0.5, 0.3333, 0.4094], ["Si", 0.6667, 0.6667, 0.4094], ["Si", 0.8333, 0.0, 0.4094], ["Si", 0.6667, 0.1667, 0.4094], ["Si", 0.8333, 0.5, 0.4094], ["Si", 0.0, 0.8333, 0.4094], ["Si", 0.0, 0.3333, 0.4094], ["C", 1.0, 0.5, 0.3966], ["C", 0.1667, 0.8333, 0.3966], ["C", 0.0, 0.0, 0.3966], ["C", 0.1667, 0.3333, 0.3966], ["C", 0.3333, 0.6667, 0.3966], ["C", 0.3333, 0.1667, 0.3966], ["C", 0.5, 0.5, 0.3966], ["C", 0.6667, 0.8333, 0.3966], ["C", 0.5, 1.0, 0.3966], ["C", 0.6667, 0.3333, 0.3966], ["C", 0.8333, 0.6667, 0.3966], ["C", 0.8333, 0.1667, 0.3966], ["Si", 1.0, 0.5, 0.3575], ["Si", 0.1667, 0.8333, 0.3575], ["Si", 0.0, 0.0, 0.3575], ["Si", 0.1667, 0.3333, 0.3575], ["Si", 0.3333, 0.6667, 0.3575], ["Si", 0.3333, 0.1667, 0.3575], ["Si", 0.5, 0.5, 0.3575], ["Si", 0.6667, 0.8333, 0.3575], ["Si", 0.5, 1.0, 0.3575], ["Si", 0.6667, 0.3333, 0.3575], ["Si", 0.8333, 0.6667, 0.3575], ["Si", 0.8333, 0.1667, 0.3575], ["C", 0.1667, 0.6667, 0.3445], ["C", 0.3333, 0.0, 0.3445], ["C", 0.1667, 0.1667, 0.3445], ["C", 0.3333, 0.5, 0.3445], ["C", 0.5, 0.8333, 0.3445], ["C", 0.5, 0.3333, 0.3445], ["C", 0.6667, 0.6667, 0.3445], ["C", 0.8333, 0.0, 0.3445], ["C", 0.6667, 0.1667, 0.3445], ["C", 0.8333, 0.5, 0.3445], ["C", 0.0, 0.8333, 0.3445], ["C", 0.0, 0.3333, 0.3445], ["H", 0.1667, 0.6667, 0.3224], ["H", 0.3333, 0.0, 0.3224], ["H", 0.1667, 0.1667, 0.3224], ["H", 0.3333, 0.5, 0.3224], ["H", 0.5, 0.8333, 0.3224], ["H", 0.5, 0.3333, 0.3224], ["H", 0.6667, 0.6667, 0.3224], ["H", 0.8333, 0.0, 0.3224], ["H", 0.6667, 0.1667, 0.3224], ["H", 0.8333, 0.5, 0.3224], ["H", 0.0, 0.8333, 0.3224], ["H", 0.0, 0.3333, 0.3224], ["Si", 0.9999, 0.5008, 0.0065], ["Si", 0.1625, 0.8317, 0.9995], ["Si", 0.0003, 0.9909, 0.9982], ["Si", 0.1626, 0.3291, 0.0003], ["Si", 0.3368, 0.6662, 0.9997], ["Si", 0.3337, 0.1685, 0.0004], ["Si", 0.4946, 0.491, 0.9996], ["Si", 0.6661, 0.8319, 0.0007], ["Si", 0.4995, 0.9978, 0.9994], ["Si", 0.6676, 0.3345, 0.9984], ["Si", 0.8291, 0.669, 0.0014], ["Si", 0.8372, 0.1663, 0.999], ["C", 0.1691, 0.6668, 0.0124], ["C", 0.3322, 0.9989, 0.0118], ["C", 0.1641, 0.1636, 0.0126], ["C", 0.3304, 0.4967, 0.0123], ["C", 0.4995, 0.8328, 0.0138], ["C", 0.5026, 0.3316, 0.0136], ["C", 0.6597, 0.6616, 0.0131], ["C", 0.8356, 0.9992, 0.012], ["C", 0.6686, 0.1669, 0.011], ["C", 0.8324, 0.5003, 0.0128], ["C", 0.9988, 0.8294, 0.0144], ["C", 0.9989, 0.3331, 0.0138], ["Si", 0.1676, 0.6672, 0.0524], ["Si", 0.3329, 0.0, 0.0513], ["Si", 0.166, 0.1656, 0.0515], ["Si", 0.3333, 0.4994, 0.0515], ["Si", 0.5001, 0.8332, 0.052], ["Si", 0.5006, 0.3329, 0.0519], ["Si", 0.6648, 0.6656, 0.0519], ["Si", 0.8338, 0.9998, 0.0512], ["Si", 0.6666, 0.1663, 0.051], ["Si", 0.8326, 0.4999, 0.0525], ["Si", 0.0, 0.8334, 0.0522], ["Si", 0.9997, 0.3328, 0.0528], ["C", 0.1667, 0.5, 0.0648], ["C", 0.3333, 0.8333, 0.0648], ["C", 0.1667, 1.0, 0.0648], ["C", 0.3333, 0.3333, 0.0648], ["C", 0.5, 0.6667, 0.0648], ["C", 0.5, 0.1667, 0.0648], ["C", 0.6667, 0.5, 0.0648], ["C", 0.8333, 0.8333, 0.0648], ["C", 0.6667, 1.0, 0.0648], ["C", 0.8333, 0.3333, 0.0648], ["C", 0.0, 0.6667, 0.0648], ["C", 0.0, 0.1667, 0.0648], ["Si", 0.1667, 0.5, 0.1039], ["Si", 0.3333, 0.8333, 0.1039], ["Si", 0.1667, 1.0, 0.1039], ["Si", 0.3333, 0.3333, 0.1039], ["Si", 0.5, 0.6667, 0.1039], ["Si", 0.5, 0.1667, 0.1039], ["Si", 0.6667, 0.5, 0.1039], ["Si", 0.8333, 0.8333, 0.1039], ["Si", 0.6667, 1.0, 0.1039], ["Si", 0.8333, 0.3333, 0.1039], ["Si", 0.0, 0.6667, 0.1039], ["Si", 0.0, 0.1667, 0.1039], ["C", 0.1667, 0.6667, 0.1169], ["C", 0.3333, 0.0, 0.1169], ["C", 0.1667, 0.1667, 0.1169], ["C", 0.3333, 0.5, 0.1169], ["C", 0.5, 0.8333, 0.1169], ["C", 0.5, 0.3333, 0.1169], ["C", 0.6667, 0.6667, 0.1169], ["C", 0.8333, 0.0, 0.1169], ["C", 0.6667, 0.1667, 0.1169], ["C", 0.8333, 0.5, 0.1169], ["C", 0.0, 0.8333, 0.1169], ["C", 0.0, 0.3333, 0.1169], ["Si", 0.1667, 0.6667, 0.1558], ["Si", 0.3333, 0.0, 0.1558], ["Si", 0.1667, 0.1667, 0.1558], ["Si", 0.3333, 0.5, 0.1558], ["Si", 0.5, 0.8333, 0.1558], ["Si", 0.5, 0.3333, 0.1558], ["Si", 0.6667, 0.6667, 0.1558], ["Si", 0.8333, 0.0, 0.1558], ["Si", 0.6667, 0.1667, 0.1558], ["Si", 0.8333, 0.5, 0.1558], ["Si", 0.0, 0.8333, 0.1558], ["Si", 0.0, 0.3333, 0.1558], ["C", 1.0, 0.5, 0.1687], ["C", 0.1667, 0.8333, 0.1687], ["C", 0.0, 0.0, 0.1687], ["C", 0.1667, 0.3333, 0.1687], ["C", 0.3333, 0.6667, 0.1687], ["C", 0.3333, 0.1667, 0.1687], ["C", 0.5, 0.5, 0.1687], ["C", 0.6667, 0.8333, 0.1687], ["C", 0.5, 1.0, 0.1687], ["C", 0.6667, 0.3333, 0.1687], ["C", 0.8333, 0.6667, 0.1687], ["C", 0.8333, 0.1667, 0.1687], ["Si", 1.0, 0.5, 0.2077], ["Si", 0.1667, 0.8333, 0.2077], ["Si", 0.0, 0.0, 0.2077], ["Si", 0.1667, 0.3333, 0.2077], ["Si", 0.3333, 0.6667, 0.2077], ["Si", 0.3333, 0.1667, 0.2077], ["Si", 0.5, 0.5, 0.2077], ["Si", 0.6667, 0.8333, 0.2077], ["Si", 0.5, 1.0, 0.2077], ["Si", 0.6667, 0.3333, 0.2077], ["Si", 0.8333, 0.6667, 0.2077], ["Si", 0.8333, 0.1667, 0.2077], ["C", 0.1667, 0.6667, 0.2207], ["C", 0.3333, 0.0, 0.2207], ["C", 0.1667, 0.1667, 0.2207], ["C", 0.3333, 0.5, 0.2207], ["C", 0.5, 0.8333, 0.2207], ["C", 0.5, 0.3333, 0.2207], ["C", 0.6667, 0.6667, 0.2207], ["C", 0.8333, 0.0, 0.2207], ["C", 0.6667, 0.1667, 0.2207], ["C", 0.8333, 0.5, 0.2207], ["C", 0.0, 0.8333, 0.2207], ["C", 0.0, 0.3333, 0.2207], ["H", 0.1667, 0.6667, 0.2428], ["H", 0.3333, 0.0, 0.2428], ["H", 0.1667, 0.1667, 0.2428], ["H", 0.3333, 0.5, 0.2428], ["H", 0.5, 0.8333, 0.2428], ["H", 0.5, 0.3333, 0.2428], ["H", 0.6667, 0.6667, 0.2428], ["H", 0.8333, 0.0, 0.2428], ["H", 0.6667, 0.1667, 0.2428], ["H", 0.8333, 0.5, 0.2428], ["H", 0.0, 0.8333, 0.2428], ["H", 0.0, 0.3333, 0.2428], ["Ge", 0.4681, 0.7244, 0.8907], ["B", 0.9738, 0.2854, 0.7338], ["O", 0.0736, 0.5657, 0.8296], ["O", 0.3382, 0.7111, 0.6938], ["O", 0.3132, 0.3339, 0.8448], ["O", 0.2617, 0.9371, 0.6957], ["O", 0.3648, 0.6075, 0.8364], ["O", 0.5644, 0.0167, 0.7021], ["O", 0.3004, 0.8387, 0.8458], ["O", 0.6253, 0.4297, 0.7921], ["Ge", 0.7182, 0.5323, 0.8209], ["Ge", 0.772, 0.4434, 0.9342], ["O", 0.5168, 0.3618, 0.7403], ["Ge", 0.2626, 0.8214, 0.7691], ["O", 0.1937, 0.422, 0.7955], ["O", 0.6631, 0.9358, 0.7514], ["Ge", 0.556, 0.709, 0.8342], ["O", 0.3509, 0.6803, 0.966], ["O", 0.6698, 0.3382, 0.6011], ["O", 0.6782, 0.5074, 0.9139], ["O", 0.3065, 0.7287, 0.7925], ["B", 0.1754, 0.3956, 0.7674], ["O", 0.8483, 0.1234, 0.8809], ["O", 0.0894, 0.696, 0.7574], ["O", 0.8081, 0.4618, 0.6543], ["O", 0.6555, 0.6445, 0.637], ["O", 0.6119, 0.5827, 0.84], ["Ge", 0.7525, 0.7902, 0.6597], ["O", 0.3814, 0.8607, 0.7423], ["O", 0.6552, 0.832, 0.9672], ["O", 0.4795, 0.8212, 0.6464], ["Ge", 0.146, 0.9925, 0.7105], ["O", 0.2239, 0.221, 0.6463], ["O", 0.3695, 0.5171, 0.653], ["O", 0.4434, 0.5538, 0.8966], ["O", 0.0204, 0.2908, 0.9248], ["O", 0.7997, 0.6661, 0.5982], ["B", 0.2839, 0.8237, 0.8739], ["O", 0.028, 0.0248, 0.6], ["O", 0.8065, 0.5377, 0.7412], ["O", 0.1507, 0.8037, 0.5987], ["Ge", 0.928, 0.8709, 0.8124], ["O", 0.6044, 0.8027, 0.8033], ["O", 0.9877, 0.4417, 0.8805], ["O", 0.5132, 0.3177, 0.6516], ["O", 0.9651, 0.2279, 0.6573], ["Ge", 0.1895, 0.2938, 0.818], ["O", 0.2374, 0.9022, 0.8887], ["O", 0.6764, 0.1646, 0.6452], ["Ge", 0.5021, 0.4288, 0.9009], ["O", 0.5354, 0.5213, 0.5976], ["O", 0.6411, 0.8243, 0.5972], ["O", 0.4959, 0.9809, 0.5986], ["Ge", 0.2675, 0.0667, 0.8087], ["O", 0.2167, 0.1849, 0.7942], ["O", 0.8748, 0.1922, 0.9657], ["O", 0.6389, 0.6626, 0.7566], ["O", 0.9709, 0.8376, 0.917], ["Ge", 0.3419, 0.3143, 0.7309], ["Ge", 0.9724, 0.6763, 0.7304], ["B", 0.3928, 0.2684, 0.8509], ["O", 0.8576, 0.6874, 0.8055], ["O", 0.0691, 0.0308, 0.8754], ["B", 0.0079, 0.2642, 0.9522], ["O", 0.3029, 0.7204, 0.8873], ["O", 0.1772, 0.3287, 0.5981], ["O", 0.1363, 0.3194, 0.9669], ["Ge", 0.8972, 0.2827, 0.9], ["O", 0.8874, 0.9289, 0.7814], ["O", 0.2338, 0.1274, 0.7353], ["Ge", 0.9423, 0.6301, 0.6655], ["O", 0.78, 0.4434, 0.8421], ["O", 0.6766, 0.353, 0.9651], ["O", 0.483, 0.3161, 0.8731], ["O", 0.818, 0.6795, 0.9685], ["O", 0.9961, 0.8506, 0.727], ["O", 0.8435, 0.1659, 0.6012], ["O", 0.0406, 0.3575, 0.7574], ["Ge", 0.9857, 0.1457, 0.687], ["Ge", 0.8126, 0.124, 0.6364], ["O", 0.3434, 0.1927, 0.9673], ["O", 0.3917, 0.1594, 0.8351], ["Ge", 0.7015, 0.8297, 0.7726], ["B", 0.665, 0.6158, 0.6103], ["Ge", 0.712, 0.0408, 0.7218], ["O", 0.5447, 0.8467, 0.9179], ["O", 0.0852, 0.0582, 0.6841], ["Ge", 0.4866, 0.8225, 0.6113], ["O", 0.9655, 0.7066, 0.8663], ["O", 0.3857, 0.3079, 0.9255], ["Ge", 0.3816, 0.3617, 0.661], ["O", 0.6152, 0.7332, 0.6849], ["O", 0.0583, 0.2764, 0.7132], ["Ge", 0.4449, 0.6825, 0.6703], ["O", 0.9475, 0.5845, 0.9397], ["O", 0.7938, 0.9526, 0.6431], ["O", 0.1046, 0.926, 0.822], ["O", 0.8255, 0.2217, 0.7319], ["Ge", 0.6643, 0.3199, 0.6372], ["O", 0.33, 0.1701, 0.5978], ["O", 0.3192, 0.9945, 0.7823], ["O", 0.7557, 0.2902, 0.9163], ["Ge", 0.6509, 0.5051, 0.7588], ["Ge", 0.5065, 0.8331, 0.9522], ["Ge", 0.06, 0.8679, 0.8859], ["Ge", 0.1851, 0.1813, 0.6122], ["Ge", 0.9441, 0.069, 0.8594], ["O", 0.0217, 0.2063, 0.8344], ["Ge", 0.9824, 0.7805, 0.9497], ["O", 0.3558, 0.3596, 0.6962], ["O", 0.8975, 0.7681, 0.6695], ["O", 0.2897, 0.4138, 0.7516], ["Ge", 0.3827, 0.882, 0.7072], ["O", 0.8202, 0.0045, 0.6996], ["O", 0.0807, 0.6856, 0.6412], ["B", 0.0803, 0.6746, 0.6131], ["O", 0.5909, 0.8148, 0.864], ["O", 0.8423, 0.9081, 0.8398], ["O", 0.5017, 0.9839, 0.9657], ["O", 0.0043, 0.6179, 0.6984], ["B", 0.4005, 0.3214, 0.9531], ["O", 0.3356, 0.6723, 0.5972], ["O", 0.0031, 0.9605, 0.9659], ["O", 0.1466, 0.8156, 0.9663], ["Ge", 0.2583, 0.6814, 0.8263], ["O", 0.014, 0.5419, 0.5996], ["O", 0.4692, 0.4562, 0.9662], ["Ge", 0.9542, 0.542, 0.8564]]}, "definitions": "The barrier for holes is the channel's valence edge less the insulator's, and that for electrons is the insulator's conduction edge less the channel's. By our own rule, the glass's valence edge passes over one filled level for every 20 anions, which in oxides usually puts it 0.2 to 0.7 eV under the highest, and with nitrogen can put it further. Its conduction edge passes over up to as many empty levels that are spread over fewer than ten atoms.", "run_times": ["r²SCAN and HSE06 on the channel's crystal (8 atoms): 8 s on 16 vCPUs (Intel Xeon).", "melt, quench and vibrations of the glass with PET-MAD, 6 runs (116 atoms): 2,607 to 2,742 s each on 4 vCPUs (AMD EPYC).", "r²SCAN relaxation of the glass in the DFT code, 6 runs (116 atoms): 144 to 982 s each on 16 vCPUs (AMD EPYC, Intel Xeon).", "levels of the glass in the DFT code, once with HSE06 and twice with dielectric-dependent PBE0, 6 runs (116 atoms): 396 to 903 s each on 16 vCPUs (AMD EPYC, Intel Xeon).", "melt and quench of the insulator on the channel with PET-MAD, 10 runs (296 atoms): 1,348 to 2,479 s each on 16 vCPUs (AMD EPYC).", "r²SCAN relaxation of the stack in the DFT code, 10 runs (392 atoms): 309 to 595 s each on 16 vCPUs (AMD EPYC, Intel Xeon)."]}